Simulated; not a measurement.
{"formula": "Ca3Zr2O7", "space_group": "Cmcm", "property": "relaxed structure and formation energy", "method": {"name": "r²SCAN", "program": "dft", "known_error": "On oxides and halides in our tests, it missed measured formation enthalpies by 0.07 eV per atom and volumes by 1% on average. Its competing phases and elements may have used any of our builds. Put on one zero, their energies agreed within 0.13 meV per atom in nine of ten, but about one magnetic run in fifty ended in another state."}, "notes": ["A learned potential took the relaxation's first steps, and DFT finished it. No distortion of lower symmetry was looked for, except any that an order of spins or orbitals brings, so the crystal may be unstable against one.", "The hull is built from a list of measured and predicted phases of these elements, in the same method. Most of those were relaxed by a learned potential and then loosely by DFT, which in a few left the potential's cell as it was.", "In our tests the cohesive energies of 22 transition metals missed by 0.4 eV per atom on average, and a compound carries its elements' errors in proportion.", "A label such as Ca1 counts that element's sites, in the structure's order.", "The formation energy is relative to fcc Ca, ω-Zr (lower in r²SCAN than its usual form) and O₂ molecules.", "The relaxed crystal is itself among the listed phases, one from the Materials Project.", "The gap in r²SCAN is typically 20 to 30% too narrow, by our tests."], "structure": {"cell": {"a": 19.847, "b": 5.753, "c": 5.738}, "sites": [["Ca", "4c", 0, 0.2217, 0.25], ["Ca", "8g", 0.1923, 0.2435, 0.25], ["Zr", "8g", 0.1014, 0.745, 0.25], ["O", "4c", 0, 0.6296, 0.25], ["O", "8e", 0.0763, 0, 0], ["O", "8e", 0.3726, 0, 0], ["O", "8g", 0.2008, 0.8529, 0.25]], "relaxed_in": "r²SCAN", "before_relaxation": {"source": "a calculated one from the Materials Project", "space_group": "Cmcm", "cell": {"a": 20.05, "b": 5.805, "c": 5.821}, "sites": [["Ca", "4c", 0, 0.2226, 0.25], ["Ca", "8g", 0.1927, 0.2454, 0.25], ["Zr", "8g", 0.1016, 0.7458, 0.25], ["O", "4c", 0, 0.6284, 0.25], ["O", "8e", 0.0759, 0, 0], ["O", "8e", 0.3719, 0, 0], ["O", "8g", 0.2011, 0.8556, 0.25]]}}, "values": {"formation_energy_eV_per_atom": -3.475, "energy_above_hull_meV_per_atom": 61, "cohesive_energy_eV_per_atom": 6.6, "band_gap_eV": 4.06, "gap_is_direct": true, "least_direct_gap_eV": 4.06, "density_g_per_cm3": 4.2, "volume_Å3_per_atom": 13.65, "magnetic_order": "none", "dimensions_of_bonding": 3, "is_polar": false, "nearest_neighbours_Å": {"Zr–O": 2.07, "Ca–O": 2.21}, "neighbours": {"Ca1": "7 O (1 at 2.35, 4 at 2.45 and 2 at 2.99 Å) [5 more O at 3.32 to 3.41 Å]", "Ca2": "8 O (4 at 2.21 to 2.43 and 4 at 2.93 to 3.05 Å) [1 more O at 3.51 Å]", "Zr": "6 O at 2.07 to 2.12 Å [ZrO₆ octahedron, angles 86 to 93°]", "O1": "2 Zr at 2.12 Å (144° apart) and 3 Ca (1 at 2.35 and 2 at 2.99 Å)", "O2": "2 Zr at 2.11 Å (153° apart) and 4 Ca (2 at 2.45 and 2 at 3.05 Å)", "O3": "2 Zr at 2.08 Å (151° apart) and 2 Ca at 2.43 Å", "O4": "1 Zr at 2.07 Å and 4 Ca (1 at 2.21, 1 at 2.25 and 2 at 2.93 Å)"}, "shortest_distances_of_other_pairs_Å": {"Ca–Zr": 3.39, "Ca–Ca": 3.67}, "lowest_mixture_of_other_formulas": [{"formula": "Ca2ZrO4", "space_group": "Pbam", "share_of_atoms": 0.583, "formation_energy_eV_per_atom": -3.494, "structure_is_by_analogy": true}, {"formula": "CaZrO3", "space_group": "Pnma", "share_of_atoms": 0.417, "formation_energy_eV_per_atom": -3.595, "structure_is_from": "the Materials Project"}], "energy_above_that_mixture_meV_per_atom": 61}, "notes_on_the_results": {"notes": ["Through its 7 O, Ca1 shares edges with 6 Ca and 6 Zr, and corners with 6 Ca and 2 Zr. Through its 8 O, Ca2 shares faces with 2 Ca and 3 Zr, edges with 3 Ca and 1 Zr, and corners with 8 Ca and 1 Zr. Through its 6 O, Zr shares faces with 3 Ca, edges with 4 Ca, and corners with 2 Ca and 5 Zr (Zr–O–Zr 144 to 153°).", "Another structure of this formula, one built by analogy in space group Cmc2_1, lies 37 meV per atom below the crystal. That structure has a formation energy of −3.512 eV per atom and 13.5 Å³ per atom, and is listed with 24 atoms in its primitive cell. On its own mesh of k-points, that structure's gap is 4.6 eV in r²SCAN.", "No moments survive from a start with parallel spins.", "The band gap is direct, at Γ."]}, "run_times": {"relaxation_and_ground_state": ["The learned potential PET-MAD, first guess at the structure, which DFT may not use (24 atoms): 11 s on 4 vCPUs (AMD EPYC).", "r²SCAN single point (24 atoms, 32 k-points, spin-polarised): 22 s on 4 vCPUs (AMD EPYC).", "r²SCAN single point (24 atoms, 128 k-points): 9 s on 16 vCPUs (AMD EPYC).", "r²SCAN relaxation (24 atoms, 32 k-points, 5 steps): 9 s on 16 vCPUs (AMD EPYC).", "r²SCAN single point with band energies (24 atoms, 32 k-points, bands at 63 k-points): 13 s on 16 vCPUs (AMD EPYC).", "r²SCAN single point with band energies (24 atoms, 32 k-points, bands at 4 k-points): 17 s on 4 vCPUs (AMD EPYC).", "Together these used 12 vCPU-minutes."]}}